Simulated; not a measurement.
{"formula": "Na2TlNpBr6", "space_group": "R3", "property": "relaxed structure and formation energy", "method": {"name": "r²SCAN+rVV10", "program": "dft", "known_error": "On compounds of Pa to Cm in our tests, with or without rVV10, it missed over 50 measured formation enthalpies by 0.07 to 0.08 eV per atom and 147 volumes by 2.2% on average."}, "notes": ["A learned potential took the relaxation's first steps, and DFT finished it. No distortion of lower symmetry was looked for, except any that an order of spins or orbitals brings, so the crystal may be unstable against one.", "The values with spin–orbit coupling rest on a further run, with no atom moved and the spins started along c. All the others leave it out. With Pa to Cm we haven't tested the coupling's effect on the formation energy against measurement, and it can differ much between functionals and between programs.", "The hull is built from a list of measured and predicted phases of these elements, in the same method. Most of those were relaxed by a learned potential and then loosely by DFT, which in a few left the potential's cell as it was.", "In our tests the cohesive energies of Th to Cm missed by up to 1 eV per atom.", "Without spin–orbit coupling, which lowers free atoms of Tl, Pb, Bi and Po, the cohesive energy is too high.", "A label such as Na1 counts that element's sites, in the structure's order.", "The formation energy is relative to bcc Na, hcp Tl, α-Np and solid Br₂.", "Our list of phases has no other structure of this formula, so none was compared.", "A partly filled 5f shell has several states in r²SCAN, and a calculation can end in one that is up to 0.1 eV per atom above the lowest, with another gap and another ranking of the magnetic orders.", "The moments on neptunium are the spins alone, without the orbital moment, which opposes the spin and is usually as large or larger. The real moments on neptunium, and their order, may be quite different, or they may vanish.", "Neptunium has no stable isotope, so this crystal is radioactive.", "r²SCAN+rVV10 can choose the wrong magnetic order, or give one to a crystal that really has none."], "caution": "Some of these results are doubtful; see the notes after them.", "structure": {"cell": {"a": 7.488, "c": 20.487}, "sites": [["Na", "3a", 0, 0, 0], ["Na", "3a", 0, 0, 0.4857], ["Tl", "3a", 0, 0, 0.1995], ["Np", "3a", 0, 0, 0.6788], ["Br", "9b", -0.0063, 0.3381, 0.417], ["Br", "9b", 0.0138, 0.6037, 0.2522]], "relaxed_in": "r²SCAN+rVV10", "before_relaxation": {"source": "a calculated one from the Alexandria database", "space_group": "R3", "cell": {"a": 7.637, "c": 21.15}, "sites": [["Na", "3a", 0, 0, 0], ["Na", "3a", 0, 0, 0.4876], ["Tl", "3a", 0, 0, 0.1963], ["Np", "3a", 0, 0, 0.6801], ["Br", "9b", 0.0024, 0.3462, 0.4177], ["Br", "9b", 0.0228, 0.6193, 0.2572]]}}, "values": {"formation_energy_eV_per_atom": -1.645, "energy_above_hull_meV_per_atom": 60, "cohesive_energy_eV_per_atom": 3.49, "band_gap_eV": 1.92, "gap_is_direct": false, "least_direct_gap_eV": 1.94, "density_g_per_cm3": 4.84, "volume_Å3_per_atom": 33.16, "magnetic_order": "ferromagnetic", "kind_of_order_is_decided_in_this_method": false, "net_moment_μB_per_formula_unit": 4.0, "formation_energy_with_spin_orbit_eV_per_atom": -1.602, "band_gap_with_spin_orbit_eV": 1.87, "dimensions_of_bonding": 3, "is_polar": true, "nearest_neighbours_Å": {"Na–Br": 2.89, "Np–Br": 2.9, "Tl–Br": 3.21}, "neighbours": {"Na1": "6 Br (3 at 2.89 and 3 at 2.98 Å) [NaBr₆ octahedron, angles 83 to 98°]", "Na2": "6 Br (3 at 2.92 and 3 at 3.00 Å) [NaBr₆ octahedron, angles 79 to 99°]", "Tl": "6 Br (3 at 3.21 and 3 at 3.40 Å) [TlBr₆ octahedron, angles 77 to 109°]", "Np": "6 Br (3 at 2.90 and 3 at 2.91 Å) [NpBr₆ octahedron, angles 82 to 98°]", "Br1": "1 Np at 2.90 Å, 2 Na at 2.92 and 2.98 Å and 1 Tl at 3.40 Å", "Br2": "2 Na at 2.89 and 3.00 Å, 1 Np at 2.91 Å and 1 Tl at 3.21 Å"}, "shortest_distances_of_other_pairs_Å": {"Na–Np": 3.96}, "lowest_mixture_of_other_formulas": [{"formula": "NaBr", "space_group": "Fm-3m", "share_of_atoms": 0.4, "formation_energy_eV_per_atom": -1.8, "structure_is_from": "the Materials Project"}, {"formula": "Tl2NpBr5", "space_group": "Pnma", "share_of_atoms": 0.4, "formation_energy_eV_per_atom": -1.484, "structure_is_by_analogy": true}, {"formula": "NpBr3", "space_group": "P6_3/m", "share_of_atoms": 0.2, "formation_energy_eV_per_atom": -1.952, "structure_is_from": "the Materials Project"}], "energy_above_that_mixture_meV_per_atom": 60}, "notes_on_the_results": {"notes": ["Through its 6 Br, Na1 shares a face with 1 Tl, edges with 3 Np, and corners with 6 Na (Na–Br–Na 130 to 150°) and 3 Tl. Through its 6 Br, Na2 shares a face with 1 Np, edges with 3 Tl, and corners with 6 Na (Na–Br–Na 130 to 150°) and 3 Np. Through its 6 Br, Tl shares a face with 1 Na, edges with 3 Na, and corners with 3 Na and 6 Np. Through its 6 Br, Np shares a face with 1 Na, edges with 3 Na, and corners with 3 Na and 6 Tl.", "The magnetic order is undecided, since the lowest states are too close to rank with confidence. The spins lie 7.5 Å or more apart and hardly couple, so they would be paramagnetic at all but the lowest temperatures.", "The band gap is indirect, from Γ to the zone-boundary point k = (0, 0, 1.5). Both edges of the gap belong to the majority spin. The least direct gap within one spin lies at Γ. r²SCAN puts the filled 5f levels of neptunium too high and the empty ones too low, so the real gap may be much wider than r²SCAN's, as it was by 1.5 to 2 eV in our tests of three dioxides. Here k is in the reciprocal axes of the conventional cell."]}, "run_times": {"relaxation_and_ground_state": ["The learned potential PET-OMat, first guess at the structure, which DFT may not use (10 atoms): 9 s on 4 vCPUs (Intel Xeon).", "r²SCAN+rVV10 single point, 3 runs (10 atoms, spin-polarised): from 39 s (25 k-points, light settings) to 2.8 min (3×3×3 k-mesh) on 4 vCPUs (Intel Xeon), summing to 4.2 min.", "r²SCAN+rVV10 single point, 3 runs (20 atoms, 16 k-points, spin-polarised, light settings): 29 to 35 s each on 16 vCPUs (Intel Xeon), summing to 97 s.", "r²SCAN+rVV10 relaxation, 4 runs (spin-polarised): from 89 s (10 atoms, 5×5×5 k-mesh, 2 steps) to 7.9 min (20 atoms, 64 k-points, 2 steps) on 16 vCPUs (Intel Xeon), summing to 16 min.", "r²SCAN+rVV10 single point with band energies, 2 runs (10 atoms, 128 k-points, spin-polarised): 62 s (bands at 14 k-points) and 69 s (bands at 50 k-points) on 16 vCPUs (Intel Xeon).", "r²SCAN+rVV10 single point with band energies (10 atoms, 25 k-points, bands at 10 k-points, spin-polarised): 2.2 min on 4 vCPUs (Intel Xeon).", "r²SCAN+rVV10+SOC single point with band energies (10 atoms, 25 k-points, bands at 10 k-points): 2.3 min on 16 vCPUs (Intel Xeon).", "Together these used 6.5 vCPU-hours."]}}